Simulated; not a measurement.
{"property": "core-level binding energies and their shifts (XPS)", "surface": "bare Si(100), with buckled dimers (p(2×2))", "species": "AlMeCl2 (dichloro(methyl)aluminium), adsorbed whole. Its Al is bonded to 1 Si of the surface; 2 of its Cl are each bonded to 1 Si of the surface.", "structure_from": "r²SCAN+rVV10 in our DFT code relaxed it, after a search with a learned potential. It's the lowest structure found in which the adsorbate stays whole, but the search also met a lower product of a reaction. In that functional it lies at -2.17 eV from the clean slab and the free adsorbate.", "series": ["Core levels after adsorption of the methylaluminium chlorides on bare Si(100), with buckled dimers (p(2×2)), changing the number of Cl", "Core levels after adsorption of compounds of Al on bare Si(100), with buckled dimers (p(2×2)), changing the ligands", "Core levels after adsorption of AlMeCl2 on Si(100), changing how the surface is ended"], "slab": "The slab was cut from the bulk crystal, with 7 atomic layers and an H-capped back. The lowest 2 layers and their H are held. Here its cell has 56 Si, 19 H, Al, C and 2 Cl in all, on 1.18 nm², which makes 0.85 of the added species per nm². The p(2×2) buckling stands in for the real face's closely related c(4×2).", "definition": "A binding energy is the energy that takes one electron out of that atom's core shell, with the other electrons relaxed and the nuclei held, as in the main line of an X-ray photoelectron spectrum (XPS). It counts from the clean face's vacuum level, with the substrate's own lines held where they are on the clean face, as spectra are aligned in practice. A measured spectrum counts from the sample's Fermi level, and so lies several eV lower, so it's the distances between the lines here, the substrate's included, that compare with one. A shift is this line less the other, so that a positive one is a higher binding energy. Its initial-state part is the change in the depth of the shell's Kohn–Sham level without a hole, and its final-state part is the rest, which is negative where the hole is better screened. Satellites, multiplets and vibrations are left out.", "method": "Plane-wave PAW DFT in VASP 6.6.1, in r²SCAN, HSE06 and PBEsol, all on that one structure, with a cutoff of 450 eV, real-space projectors, Gaussian smearing of 0.05 eV, a shifted 2×2 mesh, and the Coulomb kernel cut off across the vacuum. The PAW files are Si_GW, H, Al_GW, C and Cl_GW. Each energy is the difference of two self-consistent total energies, with and without the hole (ΔSCF). The hole is spherical and has no spin, and the rest of the core is frozen. The runs have no spin. The electron leaves the slab. Our own classical correction turns the thin slab, with a hole in every cell, into a thick solid with one hole. It treats the hole as a charge in a layered dielectric (after Komsa and Pasquarello, Phys. Rev. Lett. 110, 095505, 2013), whose permittivity is the slab's own answer to a field in r²SCAN. With a hole the bands' fillings are held, with few or no empty bands, so VASP's warnings of too few bands and of their order are expected. The energy is minimised until a step gains under 3 meV, or for at most 16 steps (twice, if those still gain over 30), in PBEsol from the ground state's orbitals, and then in each other functional from the last one's. That aims at the state which grows out of the ground state, though where the hole pulls an empty level down, electrons can drift into it. HSE06 took one point of that mesh, plus r²SCAN's change from there to the whole mesh. Charges are Bader's, from critic2, and count the hole's own. They're only a rough guide to a shift, since a hole makes its atom's basin swell, and the border between two atoms of one element moves easily. So a species' gain of Bader electrons overstates what the hole draws from the slab, most of all where its atom is bonded to the surface. A bond here is a distance within about 0.4 Å of the sum of two covalent radii.", "scale": "The calculation gives only differences, so each functional is made to match one measured line of each element, which no shift depends on: Al 2p3/2 at 72.7 eV from the Fermi level in aluminium (as given by Preobrajenski et al., 2021), with HSE06 made to match r²SCAN on AlCl3 gas instead; Cl 2p3/2 at 207.39 eV in HCl gas (as given by Beach, 1985); C 1s at 290.84 eV in CH4 gas (as given by Wang and Chong, 2025); Si 2p3/2 at 107.1 eV in SiH4 gas (our estimate from the 107.3 eV that Ozaki et al., 2016 give for Si 2p, which we take for the doublet's centre). ", "known_errors": "Our lab check was on bare and ended faces of Si, Ge, diamond and SiC, small organic molecules on Si and Ge, and bare III–V faces. r²SCAN missed 31 measured shifts between two lines of one element in one sample by 0.12 eV on average, or 25% of their mean size (HSE06 by 0.12 eV and PBEsol by 0.14 eV), and by 0.6 at most, and had the right sign in 24 of the 25 of 0.2 eV or more. It missed 6 distances between lines of unlike elements by 0.17 eV on average, or 0.06% (HSE06 by 0.16 eV and PBEsol by 0.24 eV), and by 0.3 at most. In a change of those from one species or surface to another it missed by 0.23 eV, or 25% of the changes' mean size. That met our own marks. It had no case like this one, with such a species on this sort of substrate, so these values' errors may be larger. The scale of Al is set in a metallic crystal, and carries over to other materials less well. On such scales r²SCAN's binding energies of gases were off from measurements by -0.1 to +0.1 eV for Sn, -1.2 to -0.3 eV for Ti, -1.1 to -0.3 eV for Cr, +0.3 to +0.4 eV for Fe and +0.2 to +0.9 eV for Co (at most 0.3%), and no other element was tested. A distance between such a line and another element's has that error too, and shifts between like compounds should be surer. On the molecules by which we chose the PAW files, r²SCAN's shifts differed on average from those of all-electron PySCF, whose whole core relaxes, by 0.15 eV for Al (6%; 6 molecules; 0.09 eV in the final-state part alone), 0.09 eV for Cl (3%; 7 molecules; 0.03 eV in the final-state part alone), 0.05 eV for C (1%; 10 molecules; 0.03 eV in the final-state part alone) and 0.18 eV for Si (7%; 6 molecules; 0.11 eV in the final-state part alone). In tests on a few insulators and semiconductors, a line moved by 0.03 eV on average and 0.16 at most with the holes twice as far apart, at the same coverage (21 holes, in PBEsol); by 0.03 eV on average and 0.10 at most with a thicker slab (9 holes, in PBEsol); by 0.01 eV on average and 0.08 at most with a finer k-mesh (15 holes, in PBEsol); by 0.03 eV on average and 0.13 at most with a cutoff of 600 eV and exact projectors (9 holes, in r²SCAN). No shift of a surface species from a free molecule was checked against measurements, and such a one also has the error of the face's vacuum level. The lines are for this coverage, and include the field of the species in the other cells. In three PBEsol tests outside metals, a quarter of the coverage moved a line by 0.14 to 0.37 eV, or 14 to 27% of the species' change to the vacuum level. A line also depends on its structure: bonds 0.02 Å shorter moved one molecule's Hf 4f by 0.22 eV.", "substrate": {"about": "Its own lines are of a hole on one atom near the clean slab's middle, which is only 4 Å under its outermost atoms, moved by their initial-state shifts to the mean of that element's atoms there.", "binding_energy_eV": {"Si 2p3/2": {"r²SCAN": 104.24, "HSE06": 104.29, "PBEsol": 104.34}}, "standard_deviation_of_those_atoms'_levels_in_r²SCAN_eV": {"Si": 0.17}, "electronic_permittivity_in_the_slab's_middle_in_r²SCAN": 12.5, "change_of_the_vacuum_level_from_the_clean_face's_in_r²SCAN_eV": -0.45}, "lines": [{"line": "Al 2p3/2", "atom": "Al1", "which_is": "Al in AlMeCl2, bonded to C and 2 Cl, and to Si of the surface", "atoms_like_it_with_itself": 1, "bond_lengths_ang": {"C": [1.93], "Cl": [2.33, 2.37], "surface Si": [2.43]}, "height_over_the_clean_face's_outermost_heavy_atom_ang": 1.9, "binding_energy_eV": {"r²SCAN": 79.39, "HSE06": 79.35, "PBEsol": 79.2}, "shifts": [{"from": "free AlMeCl2's Al bonded to C and 2 Cl", "eV": {"r²SCAN": -2.15, "HSE06": -2.18, "PBEsol": -2.19}, "initial-state_part_in_r²SCAN_eV": 0.25, "final-state_part_in_r²SCAN_eV": -2.4}], "in_r²SCAN": {"bader_charge_without_and_with_the_hole_e": [2.16, 1.44], "species'_gain_of_bader_electrons_with_the_hole": 1.17, "correction_for_the_hole's_images_already_included_eV": 2.74}}, {"line": "Cl 2p3/2", "atom": "Cl2", "which_is": "Cl in AlMeCl2, bonded to Al, and to Si of the surface", "atoms_like_it_with_itself": 2, "bond_lengths_ang": {"Al": [2.33], "surface Si": [2.36]}, "height_over_the_clean_face's_outermost_heavy_atom_ang": 1.8, "binding_energy_eV": {"r²SCAN": 204.87, "HSE06": 204.81, "PBEsol": 204.75}, "shifts": [{"from": "free AlMeCl2's Cl bonded to Al", "eV": {"r²SCAN": -1.03, "HSE06": -1.08, "PBEsol": -1.15}, "initial-state_part_in_r²SCAN_eV": 1.49, "final-state_part_in_r²SCAN_eV": -2.52}], "in_r²SCAN": {"bader_charge_without_and_with_the_hole_e": [-0.79, -0.09], "species'_gain_of_bader_electrons_with_the_hole": 0.28, "range_of_the_like_atoms'_initial-state_shifts_from_this_one_eV": [0.0, 0.09], "correction_for_the_hole's_images_already_included_eV": 2.67}}, {"line": "C 1s", "atom": "C3", "which_is": "C in AlMeCl2, bonded to 3 H and Al", "atoms_like_it_with_itself": 1, "bond_lengths_ang": {"H": [1.09, 1.09, 1.09], "Al": [1.93]}, "height_over_the_clean_face's_outermost_heavy_atom_ang": 3.7, "binding_energy_eV": {"r²SCAN": 289.08, "HSE06": 289.09, "PBEsol": 289.12}, "shifts": [{"from": "free AlMeCl2's C bonded to 3 H and Al", "eV": {"r²SCAN": -1.29, "HSE06": -1.33, "PBEsol": -1.35}, "initial-state_part_in_r²SCAN_eV": 0.21, "final-state_part_in_r²SCAN_eV": -1.5}], "in_r²SCAN": {"bader_charge_without_and_with_the_hole_e": [-0.74, -1.36], "species'_gain_of_bader_electrons_with_the_hole": 0.32, "correction_for_the_hole's_images_already_included_eV": 3.2}}, {"line": "Si 2p3/2", "atom": "Si4", "which_is": "surface Si bonded to 3 Si, and to Cl of the species", "atoms_like_it_with_itself": 2, "bond_lengths_ang": {"Si": [2.36, 2.39, 2.4], "species Cl": [2.36]}, "height_over_the_clean_face's_outermost_heavy_atom_ang": -0.4, "binding_energy_eV": {"r²SCAN": 105.1, "HSE06": 105.23, "PBEsol": 105.11}, "shifts": [{"from": "the substrate's own line", "eV": {"r²SCAN": 0.85, "HSE06": 0.94, "PBEsol": 0.77}, "initial-state_part_in_r²SCAN_eV": 0.84, "final-state_part_in_r²SCAN_eV": 0.01}], "in_r²SCAN": {"bader_charge_without_and_with_the_hole_e": [0.12, -0.73], "correction_for_the_hole's_images_already_included_eV": 2.39}}, {"line": "Si 2p3/2", "atom": "Si5", "which_is": "surface Si bonded to 3 Si, and to Al of the species", "atoms_like_it_with_itself": 1, "bond_lengths_ang": {"Si": [2.34, 2.34, 2.39], "species Al": [2.43]}, "height_over_the_clean_face's_outermost_heavy_atom_ang": -0.4, "binding_energy_eV": {"r²SCAN": 104.11, "HSE06": 104.19, "PBEsol": 104.22}, "shifts": [{"from": "the substrate's own line", "eV": {"r²SCAN": -0.13, "HSE06": -0.1, "PBEsol": -0.12}, "initial-state_part_in_r²SCAN_eV": -0.21, "final-state_part_in_r²SCAN_eV": 0.08}], "in_r²SCAN": {"bader_charge_without_and_with_the_hole_e": [-0.42, -1.58], "correction_for_the_hole's_images_already_included_eV": 2.44}}], "agreement_of_the_functionals": {"shifts_whose_sign_they_agree_on": 5, "shifts_whose_sign_they_disagree_on": 0, "their_mean_span": "0.08 eV, or 8% of the shifts' mean size"}, "clean_face's_top_atoms'_binding_energies_in_r²SCAN_eV": ["Si bonded to 3 Si, 0.0 Å deep: 103.74", "Si bonded to 4 Si, 1.5 Å deep: 104.27", "Si bonded to 3 Si, 0.7 Å deep: 104.46"], "structure": {"about": "In Å, with z along the outward normal. The atoms with lines are numbered, and the rest of the species and the slab's nearest atoms follow.", "cell_ang": [[10.872, 0.0, 0.0], [0.0, 10.872, 0.0], [0.0, 0.0, 24.0]], "atoms": ["Al1 0.00 0.00 0.00", "Cl2 1.98 1.22 -0.18", "C3 0.04 -0.71 1.80", "Si4 2.01 2.17 -2.35", "Si5 -0.39 -0.70 -2.29", "H -0.85 -1.31 2.00", "H 0.07 0.09 2.54", "H 0.91 -1.34 1.96", "Cl -1.90 1.41 -0.15", "Si -2.05 1.01 -2.42", "Si -1.36 -2.49 -3.44", "Si 1.32 0.28 -3.56", "Si 4.04 3.00 -3.29", "Si 0.38 3.89 -1.91", "Si 2.76 4.23 -4.87", "Si 0.02 1.58 -5.00", "Si -1.15 2.92 -3.45", "Si -2.67 -1.14 -4.90", "Si 1.38 5.46 -3.39"]}, "run_times": ["the ground state of a slab in VASP, in PBEsol and then r²SCAN, with its answer to a field (79 atoms): 410 s on 16 vCPUs (Intel Xeon).", "the ground state of a slab in VASP, in PBEsol and then r²SCAN and then HSE06 (79 atoms): 572 s on 16 vCPUs (AMD EPYC).", "a core hole of a slab in VASP, in PBEsol and then r²SCAN, 5 runs (79 atoms): 203 to 331 s each on 16 vCPUs (AMD EPYC).", "a core hole of a slab in VASP, in PBEsol and then r²SCAN and then HSE06, 5 runs (79 atoms): 295 to 361 s each on 16 vCPUs (AMD EPYC, Intel Xeon)."]}